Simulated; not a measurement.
{"material": "amorphous Ta₁O₁.₅₂N₀.₆₅ on GaN", "family": "amorphous insulators on GaN and silicon carbide", "design": {"channel": "GaN", "host": "Ta", "guest": null, "share": 0.2, "nitrogen": 0.3}, "what": "one cell of amorphous Ta₁O₁.₅₂N₀.₆₅", "formula": "Ta31N21O46", "method": "Quenched from the melt with the learned potential PET-MAD, which also gave the vibrations, and relaxed with its cell in r²SCAN (our DFT code). The gap with vibrations is from one snapshot, so its difference from the gap at rest is noisy. A gap is at Γ. It passes over one filled level for every 20 anions, and up to as many empty ones that are spread over fewer than ten atoms. The optical permittivity is from r²SCAN in VASP.", "check_against_measurements": {"summary": "Barriers for holes were compared with 18 photoemission values from three groups, mostly of simple oxides on GaN. A change of insulator within one group's values was 0.63 eV off, against 1.03 eV for predicting no change, but among the metal oxides alone it was hardly better than predicting no change. Barriers for electrons failed the same check (1.6 eV off, no better than no change), and oxynitrides, the interface's own dipole and the other properties are unchecked.", "properties": {"barrier for holes": {"bar": "missed, with an error in a change of 0.63 eV, where 0.5 was allowed and predicting no change gives 1.03", "least_change_taken_as_resolved": "0.65 eV"}}, "failed": {"barrier for electrons": "an error in a change of 1.63 eV, against a bar of 0.50 and 1.60 for predicting no change"}}, "known_limit": "Against 12 measured cases on GaN and SiC, ten of this method's conduction edges were within about 0.8 eV, as often high as low. MgO's was about 3 eV too low, and that of an oxide of Al and Ti 1.5 eV too high. So a change in the barrier for electrons between insulators was no better than predicting none.", "caveats": ["By our own rule, a cell is partly crystallised if its cations' strongest Bragg peak is over half a perfect crystal's. Glassy ones have 0.15 to 0.4 of it, and some lie between.", "The hybrid's gaps of these glasses can miss those of real films by about 2 eV either way. Silica's is 9.9 eV against a measured 8.9 (Afanas'ev and Stesmans, 2000), and MgO's barriers on GaN are 2.3 eV for holes and 0.1 for electrons, against a measured 1.2 and 2.8 (Supardan and colleagues, 2019)."], "quench_ps": 13.8, "partly_crystallised": false, "density_g_cm3": 6.875, "optical_permittivity_zz": 4.811, "gap_ev": {"r2scan": 3.104, "hse06": 3.893, "dielectric_dependent_pbe0": 4.318, "dielectric_dependent_pbe0_with_vibrations": 4.229}, "cations": {"Ta": {"anions_around": 5.161, "median_bond_angstrom": 1.958}}, "largest_force_left_ev_angstrom": 0.057, "structure_from_learned_potential": {"lattice_angstrom": [[11.652, 0.0, 0.0], [0.0, 11.652, 0.0], [0.0, 0.0, 11.652]], "sites_fractional": [["Ta", 0.6464, 0.4013, 0.0298], ["Ta", 0.5243, 0.6486, 0.8584], ["Ta", 0.9137, 0.4164, 0.6532], ["Ta", 0.5135, 0.2819, 0.3899], ["Ta", 0.366, 0.6661, 0.5638], ["O", 0.6732, 0.252, 0.4257], ["N", 0.3784, 0.639, 0.928], ["Ta", 0.7623, 0.1521, 0.9753], ["O", 0.1075, 0.2799, 0.9374], ["O", 0.4034, 0.383, 0.3196], ["N", 0.4591, 0.084, 0.7877], ["N", 0.4105, 0.6398, 0.3954], ["O", 0.3486, 0.946, 0.9669], ["Ta", 0.4363, 0.2565, 0.1375], ["O", 0.7443, 0.4717, 0.6867], ["O", 0.6195, 0.7121, 0.9868], ["O", 0.892, 0.1938, 0.3334], ["O", 0.1673, 0.4976, 0.0005], ["O", 0.1427, 0.73, 0.9589], ["N", 0.6878, 0.2914, 0.8951], ["O", 0.7662, 0.8471, 0.1394], ["O", 0.4594, 0.6236, 0.6901], ["Ta", 0.15, 0.2027, 0.0735], ["N", 0.4427, 0.2336, 0.5216], ["Ta", 0.0882, 0.6392, 0.6141], ["O", 0.2694, 0.7929, 0.1151], ["Ta", 0.632, 0.3813, 0.7743], ["Ta", 0.692, 0.9611, 0.5161], ["N", 0.7273, 0.265, 0.1066], ["O", 0.4814, 0.3304, 0.7401], ["O", 0.476, 0.1621, 0.0135], ["O", 0.9928, 0.5825, 0.887], ["N", 0.8726, 0.0956, 0.0988], ["O", 0.7871, 0.6319, 0.2738], ["N", 0.6561, 0.9515, 0.359], ["Ta", 0.8842, 0.1055, 0.697], ["Ta", 0.9666, 0.7386, 0.9328], ["O", 0.6828, 0.6804, 0.7724], ["N", 0.5377, 0.8622, 0.8114], ["O", 0.4134, 0.8881, 0.2995], ["Ta", 0.3292, 0.7493, 0.2753], ["O", 0.7511, 0.0072, 0.7329], ["N", 0.5828, 0.4966, 0.8863], ["O", 0.2873, 0.966, 0.6748], ["Ta", 0.7567, 0.6487, 0.6315], ["Ta", 0.1877, 0.8972, 0.0048], ["Ta", 0.708, 0.8594, 0.7765], ["Ta", 0.8245, 0.2295, 0.4715], ["O", 0.0608, 0.4704, 0.6272], ["N", 0.2797, 0.2737, 0.1249], ["Ta", 0.8781, 0.2694, 0.1819], ["O", 0.9078, 0.6075, 0.6566], ["N", 0.018, 0.6922, 0.481], ["N", 0.3318, 0.5947, 0.1825], ["O", 0.154, 0.9314, 0.8522], ["O", 0.5732, 0.6432, 0.2048], ["Ta", 0.449, 0.9359, 0.6818], ["Ta", 0.4605, 0.5349, 0.2671], ["O", 0.9619, 0.9094, 0.2938], ["N", 0.1932, 0.783, 0.3436], ["O", 0.4316, 0.8181, 0.5693], ["O", 0.9349, 0.385, 0.8107], ["N", 0.9191, 0.2515, 0.6185], ["O", 0.0115, 0.0155, 0.7026], ["Ta", 0.1391, 0.8991, 0.6897], ["Ta", 0.0249, 0.4287, 0.9415], ["Ta", 0.5306, 0.9926, 0.2625], ["O", 0.731, 0.5242, 0.078], ["O", 0.2239, 0.7579, 0.626], ["N", 0.5078, 0.405, 0.1182], ["O", 0.8452, 0.8229, 0.8561], ["O", 0.0946, 0.9287, 0.5265], ["N", 0.8138, 0.0732, 0.5319], ["N", 0.7349, 0.8179, 0.6089], ["O", 0.8706, 0.6833, 0.0424], ["O", 0.6665, 0.0293, 0.9408], ["N", 0.0088, 0.876, 0.041], ["Ta", 0.5158, 0.1877, 0.6609], ["Ta", 0.491, 0.0137, 0.9355], ["Ta", 0.8995, 0.9378, 0.1447], ["O", 0.6688, 0.2404, 0.6638], ["N", 0.4898, 0.16, 0.2739], ["O", 0.2361, 0.5687, 0.5631], ["O", 0.1687, 0.0407, 0.0827], ["O", 0.5419, 0.964, 0.1099], ["N", 0.5539, 0.0227, 0.5857], ["O", 0.0484, 0.7626, 0.734], ["Ta", 0.2607, 0.6283, 0.0319], ["Ta", 0.0555, 0.8315, 0.4079], ["O", 0.7004, 0.6008, 0.4924], ["Ta", 0.7118, 0.6857, 0.1199], ["O", 0.8731, 0.1527, 0.8546], ["Ta", 0.7558, 0.5055, 0.3635], ["O", 0.8367, 0.4001, 0.2683], ["O", 0.6056, 0.4491, 0.3455], ["O", 0.843, 0.4147, 0.487], ["O", 0.0464, 0.2436, 0.1836], ["O", 0.932, 0.3855, 0.0594]]}, "structure_after_r2scan": {"lattice_angstrom": [[11.635, 0.006, -0.311], [0.006, 11.678, 0.22], [-0.311, 0.22, 11.815]], "sites_fractional": [["Ta", 0.6462, 0.4024, 0.0307], ["Ta", 0.5216, 0.6506, 0.8556], ["Ta", 0.9183, 0.4143, 0.6576], ["Ta", 0.5187, 0.2885, 0.3806], ["Ta", 0.3598, 0.6729, 0.5621], ["O", 0.6809, 0.2662, 0.4255], ["N", 0.3814, 0.6407, 0.9281], ["Ta", 0.7651, 0.1524, 0.9762], ["O", 0.1081, 0.2828, 0.9473], ["O", 0.4074, 0.4044, 0.3383], ["N", 0.4627, 0.0773, 0.7771], ["N", 0.4138, 0.6552, 0.3977], ["O", 0.3499, 0.9363, 0.9527], ["Ta", 0.432, 0.2488, 0.1222], ["O", 0.7463, 0.4639, 0.685], ["O", 0.6229, 0.7089, 0.9811], ["O", 0.8969, 0.1921, 0.3418], ["O", 0.172, 0.5009, 0.0032], ["O", 0.1387, 0.7291, 0.9649], ["N", 0.6914, 0.2952, 0.902], ["O", 0.7549, 0.8498, 0.1332], ["O", 0.4531, 0.6254, 0.69], ["Ta", 0.1529, 0.2013, 0.0812], ["N", 0.4598, 0.2304, 0.5103], ["Ta", 0.0895, 0.637, 0.6048], ["O", 0.275, 0.7953, 0.1105], ["Ta", 0.6336, 0.3818, 0.7764], ["Ta", 0.69, 0.9608, 0.519], ["N", 0.7346, 0.2649, 0.1073], ["O", 0.4877, 0.3245, 0.7291], ["O", 0.4397, 0.1648, 0.9884], ["O", 0.9779, 0.5846, 0.9048], ["N", 0.8702, 0.0914, 0.1058], ["O", 0.7917, 0.6344, 0.2792], ["N", 0.6543, 0.9578, 0.3619], ["Ta", 0.8792, 0.1026, 0.7033], ["Ta", 0.9604, 0.7356, 0.959], ["O", 0.6833, 0.6676, 0.7634], ["N", 0.5393, 0.8445, 0.799], ["O", 0.4071, 0.9019, 0.296], ["Ta", 0.3256, 0.7617, 0.2733], ["O", 0.7537, 0.9919, 0.7392], ["N", 0.5846, 0.495, 0.8818], ["O", 0.2834, 0.957, 0.6813], ["Ta", 0.7532, 0.6401, 0.6236], ["Ta", 0.1853, 0.8993, 0.9987], ["Ta", 0.7073, 0.8415, 0.7698], ["Ta", 0.8313, 0.2308, 0.4739], ["O", 0.0663, 0.4701, 0.6402], ["N", 0.2787, 0.2792, 0.1408], ["Ta", 0.8838, 0.2696, 0.1893], ["O", 0.907, 0.603, 0.6429], ["N", 0.0156, 0.6915, 0.4692], ["N", 0.3355, 0.6025, 0.1872], ["O", 0.1445, 0.9238, 0.8473], ["O", 0.5721, 0.6596, 0.2084], ["Ta", 0.4475, 0.9321, 0.6794], ["Ta", 0.462, 0.5521, 0.2857], ["O", 0.9527, 0.907, 0.2931], ["N", 0.1932, 0.7913, 0.3408], ["O", 0.4211, 0.8253, 0.5613], ["O", 0.9383, 0.3886, 0.8159], ["N", 0.9207, 0.2501, 0.6265], ["O", 0.0062, 0.0126, 0.699], ["Ta", 0.1329, 0.8952, 0.6846], ["Ta", 0.0257, 0.4313, 0.9499], ["Ta", 0.5281, 0.0009, 0.2611], ["O", 0.7234, 0.5271, 0.0878], ["O", 0.224, 0.7534, 0.6252], ["N", 0.5064, 0.3912, 0.1062], ["O", 0.8424, 0.8066, 0.8651], ["O", 0.0904, 0.9306, 0.5228], ["N", 0.8076, 0.0768, 0.5395], ["N", 0.733, 0.8111, 0.6049], ["O", 0.8787, 0.6848, 0.0752], ["O", 0.6568, 0.0418, 0.9433], ["N", 0.0128, 0.8819, 0.046], ["Ta", 0.5257, 0.1832, 0.6566], ["Ta", 0.4827, 0.0219, 0.9342], ["Ta", 0.8954, 0.9326, 0.1423], ["O", 0.6784, 0.2304, 0.6782], ["N", 0.4919, 0.1679, 0.267], ["O", 0.2325, 0.5719, 0.5465], ["O", 0.1865, 0.0436, 0.0702], ["O", 0.5366, 0.9797, 0.1099], ["N", 0.5549, 0.0177, 0.5862], ["O", 0.0502, 0.7563, 0.7162], ["Ta", 0.2663, 0.6306, 0.032], ["Ta", 0.0559, 0.8337, 0.4047], ["O", 0.6974, 0.5919, 0.4852], ["Ta", 0.7057, 0.6882, 0.1257], ["O", 0.8717, 0.1455, 0.8594], ["Ta", 0.7639, 0.5027, 0.3609], ["O", 0.8456, 0.4004, 0.2706], ["O", 0.6128, 0.4533, 0.326], ["O", 0.8528, 0.4152, 0.4892], ["O", 0.0473, 0.2229, 0.1881], ["O", 0.9392, 0.3853, 0.0677]]}, "run_times": ["r²SCAN and HSE06 on the channel's crystal in our DFT code (4 atoms): 11 s on 16 vCPUs (Intel Xeon).", "melt, quench and vibrations of the glass with PET-MAD, 6 runs (98 atoms): 1,614 to 2,679 s each on 4 vCPUs (AMD EPYC).", "r²SCAN relaxation of the glass in our DFT code, 6 runs (98 atoms): 198 to 735 s each on 16 vCPUs (AMD EPYC, Intel Xeon).", "levels of the glass in our DFT code, once with HSE06 and twice with dielectric-dependent PBE0, 6 runs (98 atoms): 195 to 745 s each on 16 vCPUs (AMD EPYC, Intel Xeon).", "melt and quench of the insulator on the channel with PET-MAD, 10 runs (284 atoms): 784 to 1,603 s each on 16 vCPUs (AMD EPYC, Intel Xeon).", "r²SCAN relaxation of the stack in our DFT code, 10 runs (374 atoms): 345 to 766 s each on 16 vCPUs (AMD EPYC)."]}